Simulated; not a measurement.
{"formula": "CuAuIn2S4", "space_group": "Fmm2", "property": "point defect", "of": {"defect": "Cu on In's site"}, "method": {"name": "HSE06 supercell at one k-point, with the atoms held where r²SCAN left them after a search in PBEsol, and corrected for its size", "program": "VASP 6.6.1, with our DFT code for the band gap and the permittivities, our DFT code for the step to the valence-band top, and pydefect 0.10.1 for the correction", "known_error": "This sort of defect wasn't checked systematically, but donors' levels deeper than 0.1 eV were 0.3 eV from measured ones on average, and anion vacancies' 0.5 eV. Any check of this hybrid's levels against measurement, here or in the notes, used r²SCAN's step from the supercell's highest filled level to the valence-band top. None was repeated with the hybrid's own step, which is used here. That step is calculated in our DFT code, and is taken to be the same in VASP."}, "notes": ["Charges from +4 to −4 were calculated, in a supercell of 48 atoms whose images lie 10.6 Å apart. There, at one mean-value k-point, away from Γ, VASP relaxed 35 defect structures with PBEsol, and then, with r²SCAN, the best at each charge that the defect held. A relaxation stops, often at its first step in the second functional, once it is predicted to gain under 4 meV more in the first or 8 meV in the second, and that gain is counted. One that runs out of steps may have up to 50 meV left. The size correction (after Kumagai and Oba) uses a static permittivity of 10.2 to 12.8 by axis.", "Where Cu has a partly filled d or f shell, its levels are less sure, since its structures and spins come from semilocal functionals, and a hybrid too can misplace such a shell.", "Each charge's spin was chosen at a k-point that splits degenerate levels, and in PBEsol unless another came close there, so a higher one may be the true one. Only the nearest neighbours are listed, so longer bonds may be left out.", "The remaining notes are on the crystal's structure and ground state.", "r²SCAN puts Cu's and Ag's filled d levels too high, so such a compound's gap is typically 0.6 to 1.1 eV too narrow, and can close."], "caution": "Some of these results are doubtful; see the notes after them.", "structure": {"cell": {"a": 7.994, "b": 7.987, "c": 11.441}, "sites": [["Cu", "4a", 0, 0, 0], ["Au", "4a", 0, 0, 0.4008], ["In", "8b", 0.25, 0.25, 0.2263], ["S", "8c", 0, 0.2469, 0.0972], ["S", "8d", 0.2151, 0, 0.8612]], "relaxed_in": "r²SCAN", "starting_structure": "a calculated one from the Alexandria database"}, "values": {"host_band_gap_eV": 1.75, "stable_charges": [0, -1, -2], "further_charges_may_be_stable": true, "transition_levels": [{"charges": "0/-1", "above_valence_band_eV": null, "below_conduction_band_eV": null}, {"charges": "-1/-2", "above_valence_band_eV": 0.93, "below_conduction_band_eV": 0.82}]}, "ground_state": {"method": "r²SCAN", "program": "our DFT code", "energy_above_hull_meV_per_atom": 51, "magnetic_order": "none"}, "notes_on_the_results": {"notes": ["VASP then ran HSE06 on four of the defect's structures and on the perfect cell, with the atoms held. Those are the states that were stable in r²SCAN or might become so, with any other spin that lay lowest in PBEsol but that neither of the two could hold, and the hybrid hasn't tested any other charge. The valence-band top is the perfect cell's highest level, moved by HSE06's own step from its k-point to the true top, and the gap of 1.8 eV is HSE06's by our DFT code. These values leave out spin–orbit coupling, which hardly changes the ground state's gap. The step from the perfect cell's highest filled level to the valence-band top is 0.11 eV, by two HSE06 runs in our DFT code on r²SCAN's structures: the perfect supercell at its one k-point, and the crystal's own cell on a k-mesh. Having only one k-point shifts that level, usually downwards through the exact exchange, and counting the step from it cancels that error.", "A carrier is widely spread in the hybrid. In so small a cell its exchange with itself and the size correction then make its level too deep, so that isn't settled. In our tests such acceptors came out 0.15 to 0.35 eV deeper than measured.", "A charge of +1 isn't counted, since its last carriers are probably the band's own, which only so small a cell holds near the defect.", "As the Fermi level rises through the gap, the defect's charge seems to go from +1 to 0, then −1, then −2. (+1/0) isn't settled, and came out 0.15 eV above the valence-band top and 1.60 eV below the conduction-band bottom. (0/−1) isn't settled, and came out 0.39 eV above the valence-band top and 1.36 eV below the conduction-band bottom. (−1/−2) lies 0.93 eV above the valence-band top and 0.82 eV below the conduction-band bottom.", "Counting from the valence-band top, the study from r²SCAN's energies, in the same gap, has (0/−1) at 0.10 eV; (−1/−2) at 1.26 eV. Not all of that study's levels are settled.", "At a charge of −2, it has 4 S at 2.31 to 2.35 Å, where In had 4 S at 2.49 to 2.54 Å, and 2 Au atoms have moved 1.0 to 1.3 Å off their sites. At a charge of −1, with one unpaired electron and 43% of the atoms' spin on one Cu and one S, it has 4 S at 2.33 to 2.37 Å, where In had 4 S at 2.49 to 2.54 Å, and one Au atom has moved 1.8 Å towards the defect's site. At a charge of 0, with two unpaired electrons and 41% of the atoms' spin on three Cu and two S, it has 4 S at 2.33 Å, where In had 4 S at 2.49 to 2.54 Å, and 2 Au atoms have moved 1.2 to 1.3 Å towards the defect's site. At a charge of +1, with one unpaired electron and 49% of the atoms' spin on four Cu and one S, it has 4 S at 2.32 Å, where In had 4 S at 2.49 to 2.54 Å, and one Au atom has moved 1.5 Å towards the defect's site.", "At a charge of +1 a carrier has a wide orbital, which in so small a cell gains up to 0.12 eV too much by exchange with itself, so it may be bound that much less."]}, "run_times": {"this_property": ["Our DFT code, r²SCAN single point (8 atoms, 4×4×4 k-mesh): 11 s on 4 vCPUs (Intel Xeon).", "Our DFT code, HSE06 single point with band energies (8 atoms, 75 k-points, bands at 1 k-point): 56 s on 16 vCPUs (Intel Xeon).", "Our DFT code, r²SCAN single point with band energies (8 atoms, 5×5×5 k-mesh, bands at 4 k-points): 10 s on 4 vCPUs (Intel Xeon).", "Our DFT code, r²SCAN DFPT Γ-point phonons, permittivity and Born charges with their ground state (8 atoms, 128 k-points, 432-point k-mesh for the density and further k-points of its own for the field's response): 2.1 min on 16 vCPUs (Intel Xeon).", "pydefect, finite-size charge corrections, 41 runs: 2 to 4 s each on 4 vCPUs, summing to 99 s.", "Our DFT code, HSE06 single point of the perfect supercell for the step to the valence-band top (48 atoms, 1 k-point): 14 s on 16 vCPUs (Intel Xeon).", "Our DFT code, HSE06 single point with band edges for the step to the valence-band top (8 atoms, 125 k-points): 16 s on 16 vCPUs (Intel Xeon).", "Its runs, timed or not, include those on the perfect crystal, and the semilocal search for the defect's structures."]}}